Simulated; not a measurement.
{"material": "Cu₉In₄ with Zn on 11 of 36 Cu sites and Sb on 6 of 16 In sites", "family": "alloyed compounds of solder joints and wire bonds", "design": {"compound": "Cu9In4", "pad_additive": "Zn", "pad_percent": 30, "solder_additive": "Sb", "solder_percent": 40}, "formula": "Cu25Zn11In10Sb6", "started_from": "a structure of the plain compound from a list of calculated crystals, which a learned potential may have relaxed", "space_group_of_that_start": "P-43m", "method": "r²SCAN, at 0 K, with the cell and atoms relaxed and without spin–orbit coupling", "check_against_measurements": {"summary": "For plain compounds the change of volume passed its check against diffraction, where differences between two missed by 1.6 percentage points (root mean square, 106 crystals), or 2.1 for those of Fe and Co (19). So did an additive's effect on it in alloys without Fe or Co, missing by 0.8 in 10 series. The heat was compared with calorimetry on 52 crystals, and on 11 additions, whose effects it missed by 3.7 kJ for each mole of atoms, against a bar of 2.5, and the energy above rivals is unchecked.", "properties": {"change of volume": {"bar": "missed, with an error in an additive's effect of 1.01 percentage points in alloys with Fe or Co, the only ones that missed, against a bar of 1 and 1.7 for predicting no change", "least_change_taken_as_resolved": "2.2 percentage points"}, "heat of reaction": {"bar": "missed, with an error in a change of 11 kJ for each mole of atoms, against a bar of 8 and 27 for predicting no change", "least_change_taken_as_resolved": "11.1 kJ/mol of atoms"}}}, "warnings": "The compound is in the lowest of the ordered structures that were tried, which isn't always the one that is known, and it may form only when hot or under pressure. Most measured compounds of Cu, Ni, Fe and Co give out more heat than is calculated, so a positive heat needn't mean that one doesn't form. The rivals are the elements and a list of binary compounds, calculated in the same way, with no solid solutions or ternary compounds. Phonons aren't tested.", "volume_change_on_forming_from_the_solid_elements_percent": -6.06, "heat_of_formation_kJ_per_mole_of_atoms": 4.81, "energy_above_its_rivals_kJ_per_mole_of_atoms": 15.71, "rivals_lowest_mixture_by_shares_of_the_atoms": {"Cu": 0.09, "Cu7In3": 0.256, "CuZn": 0.423, "InSb": 0.231}, "largest_move_of_an_atom_on_relaxing_angstrom": 1.17, "largest_strain_of_the_cells_shape_percent": 14.7, "passes_the_test_of_stability": false, "test_of_stability": "On relaxing, no atom moves by over 0.6 Å and the cell's shape strains by at most 12%. The crystal also lies at most 5 kJ for each mole of atoms above its rivals, or, if the compound without additives already lies above its own rivals, at most 5 kJ more than that.", "volume_cubic_angstrom_per_atom": 16.206, "density_g_per_cm3": 8.25, "structure_before_relaxing": {"cell_angstrom": [[9.3609, 0.0, 0.0], [0.0, 9.3609, 0.0], [0.0, 0.0, 9.3609]], "symbols": ["In", "In", "In", "Sb", "In", "In", "In", "In", "In", "Sb", "Sb", "In", "Sb", "Sb", "In", "Sb", "Cu", "Cu", "Cu", "Cu", "Cu", "Cu", "Zn", "Cu", "Cu", "Zn", "Cu", "Zn", "Cu", "Cu", "Cu", "Cu", "Zn", "Cu", "Zn", "Cu", "Zn", "Cu", "Cu", "Zn", "Cu", "Cu", "Cu", "Zn", "Zn", "Cu", "Zn", "Zn", "Cu", "Cu", "Cu", "Cu"], "fractional_positions": [[0.19174, 0.53577, 0.19174], [0.80826, 0.53577, 0.80826], [0.19174, 0.80826, 0.46422], [0.87307, 0.12693, 0.87307], [0.80826, 0.19174, 0.46422], [0.19174, 0.19174, 0.53577], [0.80826, 0.80826, 0.53577], [0.46422, 0.80826, 0.19174], [0.53577, 0.19174, 0.19174], [0.46422, 0.19174, 0.80826], [0.12693, 0.12693, 0.12693], [0.80826, 0.46422, 0.19174], [0.53577, 0.80826, 0.80826], [0.12693, 0.87307, 0.87307], [0.19174, 0.46422, 0.80826], [0.87307, 0.87307, 0.12693], [0.67926, 0.96823, 0.32074], [0.32074, 0.67926, 0.96823], [0.35858, 0.0, 0.0], [0.5, 0.5, 0.85707], [0.33034, 0.33034, 0.33034], [0.03177, 0.32074, 0.32074], [0.40203, 0.40203, 0.59797], [0.03177, 0.67926, 0.67926], [0.83109, 0.1689, 0.1689], [0.40203, 0.59797, 0.40203], [0.5, 0.85707, 0.5], [0.5, 0.14293, 0.5], [0.67926, 0.03177, 0.67926], [0.66966, 0.33034, 0.66966], [0.67926, 0.67926, 0.03177], [0.1689, 0.16891, 0.8311], [0.67926, 0.32074, 0.96823], [0.85707, 0.5, 0.5], [0.5, 0.5, 0.14293], [0.32074, 0.03177, 0.32074], [0.59797, 0.59797, 0.59797], [0.0, 0.0, 0.35858], [0.64142, 0.0, 0.0], [0.96823, 0.67926, 0.32074], [0.0, 0.64142, 0.0], [0.66966, 0.66966, 0.33034], [0.16891, 0.8311, 0.1689], [0.59797, 0.40203, 0.40203], [0.32074, 0.96823, 0.67926], [0.0, 0.0, 0.64142], [0.32074, 0.32074, 0.03177], [0.14293, 0.5, 0.5], [0.0, 0.35858, 0.0], [0.33034, 0.66966, 0.66966], [0.96823, 0.32074, 0.67926], [0.8311, 0.83109, 0.8311]]}, "structure_after_relaxing": {"cell_angstrom": [[8.8571, -0.0279, 0.3898], [-0.0246, 9.0085, -0.4954], [0.4145, -0.5331, 10.6091]], "symbols": ["In", "In", "In", "Sb", "In", "In", "In", "In", "In", "Sb", "Sb", "In", "Sb", "Sb", "In", "Sb", "Cu", "Cu", "Cu", "Cu", "Cu", "Cu", "Zn", "Cu", "Cu", "Zn", "Cu", "Zn", "Cu", "Cu", "Cu", "Cu", "Zn", "Cu", "Zn", "Cu", "Zn", "Cu", "Cu", "Zn", "Cu", "Cu", "Cu", "Zn", "Zn", "Cu", "Zn", "Zn", "Cu", "Cu", "Cu", "Cu"], "fractional_positions": [[0.18839, 0.50839, 0.19987], [0.83329, 0.56118, 0.82836], [0.1699, 0.8206, 0.44567], [0.86564, 0.15291, 0.77334], [0.82572, 0.20821, 0.43605], [0.14787, 0.15702, 0.50374], [0.80662, 0.82424, 0.56601], [0.48202, 0.81061, 0.24784], [0.54018, 0.15696, 0.18158], [0.48107, 0.20918, 0.80293], [0.17439, 0.15982, 0.0485], [0.83635, 0.44305, 0.2375], [0.53865, 0.79866, 0.85382], [0.13062, 0.83194, 0.89185], [0.20936, 0.50967, 0.8655], [0.81701, 0.87833, 0.10333], [0.71327, 0.9378, 0.36423], [0.39692, 0.64822, 1.04668], [0.36486, -0.06868, 0.04817], [0.53819, 0.50177, 0.85844], [0.33167, 0.3256, 0.35947], [0.06851, 0.25943, 0.28225], [0.28278, 0.43065, 0.61597], [0.02318, 0.66343, 0.64498], [0.86915, 0.1679, 0.12617], [0.37628, 0.59593, 0.44652], [0.49968, 0.83963, 0.51066], [0.46546, 0.09648, 0.4294], [0.63543, 0.07404, 0.59585], [0.68661, 0.34908, 0.66551], [0.6821, 0.61009, 0.06521], [0.17131, 0.22285, 0.75489], [0.702, 0.33416, 1.00869], [0.8184, 0.51575, 0.52148], [0.51632, 0.48497, 0.2276], [0.26684, 0.04799, 0.2669], [0.5558, 0.59749, 0.63297], [-0.01218, -0.00695, 0.29283], [0.66697, 0.05297, -0.0458], [0.92451, 0.72612, 0.30401], [-0.01786, 0.62132, 0.05551], [0.66085, 0.64549, 0.38581], [0.17291, 0.79623, 0.18249], [0.56989, 0.37987, 0.45647], [0.34123, 1.00578, 0.65464], [0.07082, -0.05561, 0.6793], [0.40453, 0.3697, 0.03007], [0.08999, 0.48353, 0.44994], [-0.01774, 0.34366, -0.04508], [0.30184, 0.73029, 0.67417], [0.98895, 0.38057, 0.64974], [0.84331, 0.86164, 0.81777]]}, "additives_sites": "One ordered arrangement, the lowest that the learned potential PET-MAD found on relaxing candidates. It also gave the starting volume.", "run_times": ["search of arrangements with the learned potential PET-MAD (52 atoms): 1,543 s on 16 vCPUs (AMD EPYC).", "r²SCAN relaxation of the cell (52 atoms): 4,840 s on 16 vCPUs (AMD EPYC).", "r²SCAN relaxation of the cell, 6 runs (52 atoms): 4,850 to 5,158 s each on 60 vCPUs (AMD EPYC).", "r²SCAN bands in the DFT code (52 atoms): 339 s on 60 vCPUs (AMD EPYC)."]}